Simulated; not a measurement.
{"formula": "V2FeCo2", "space_group": "Cmc2_1", "property": "relaxed structure and formation energy", "method": {"name": "r²SCAN", "program": "dft", "known_error": "On magnetic metals in our tests, it missed measured formation enthalpies by 0.08 eV per atom and volumes by 2% on average. Its competing phases and elements may have used any of our builds. Put on one zero, their energies agreed within 0.13 meV per atom in nine of ten, but about one magnetic run in fifty ended in another state."}, "notes": ["A learned potential took the relaxation's first steps, and DFT finished it. No distortion of lower symmetry was looked for, except any that an order of spins or orbitals brings, so the crystal may be unstable against one.", "The hull is built from a list of measured and predicted phases of these elements, in the same method. Most of those were relaxed by a learned potential and then loosely by DFT, which in a few left the potential's cell as it was.", "In our tests the cohesive energies of 22 transition metals missed by 0.4 eV per atom on average, and a compound carries its elements' errors in proportion.", "The states at the Fermi level are averaged over about 0.1 eV.", "A label such as V1 counts that element's sites, in the structure's order.", "The formation energy is relative to bcc V, ferromagnetic bcc Fe and ferromagnetic fcc Co (lower in r²SCAN than its usual form).", "Our list of phases has no other structure of this formula, so none was compared.", "r²SCAN puts the magnetic metals Cr, Fe and Co too low in energy beside many of their compounds, so one that has been made can seem unstable, most of all where that element is among its competing phases. In our tests, the formation energies of CoSb, Co₂P, Zr₂Co, HfCo₂, FeGe, FeSi and Cr₃Si lay about 0.1 to 0.2 eV per atom above measured ones, but those of Pt's alloys with Cr or Fe (CrPt₃, FePt, FePt₃ and Fe₃Pt) lay about as far below.", "r²SCAN can give a metal moments that are too large, or that the real one lacks, and can choose the wrong order."], "values": {"formation_energy_eV_per_atom": 0.035, "energy_above_hull_meV_per_atom": 218, "cohesive_energy_eV_per_atom": 4.66, "band_gap_eV": 0.0, "states_at_fermi_level_per_eV_per_atom": 0.61, "unenhanced_sommerfeld_coefficient_mJ_per_K2_per_mol_of_atoms": 1.45, "density_g_per_cm3": 7.73, "volume_Å3_per_atom": 11.84, "magnetic_order": "antiferromagnetic", "kind_of_order_is_decided_in_this_method": true, "net_moment_μB_per_formula_unit": 0.0, "dimensions_of_bonding": 3, "is_polar": true, "nearest_neighbours_Å": {"Co–Co": 2.4, "V–Co": 2.4, "V–Fe": 2.4}, "neighbours": {"V1": "3 Fe (1 at 2.40, 1 at 2.43 and 1 at 2.48 Å), 6 Co (2 at 2.41, 2 at 2.50 and 2 at 2.81 Å) and 5 V (1 at 2.64, 2 at 2.93 and 2 at 3.18 Å) [1 more Co at 3.16 Å]", "V2": "6 Co (5 at 2.40 to 2.47 and 1 at 3.02 Å), 3 Fe (2 at 2.47 and 1 at 2.65 Å) and 3 V (1 at 2.64 and 2 at 2.93 Å)", "Fe": "6 V at 2.40 to 2.65 Å and 7 Co at 2.52 to 2.91 Å", "Co1": "2 Co at 2.40 and 2.72 Å, 6 V at 2.40 to 2.50 Å and 3 Fe (1 at 2.52 and 2 at 2.71 Å)", "Co2": "4 Co (1 at 2.40, 2 at 2.43 and 1 at 2.72 Å), 6 V (3 at 2.41 to 2.47 and 3 at 2.81 to 3.02 Å) and 4 Fe (2 at 2.63 and 2 at 2.91 Å)"}, "shortest_distances_of_other_pairs_Å": {"Fe–Fe": 3.67}, "lowest_mixture_of_other_formulas": [{"formula": "FeCo", "space_group": "Pm-3m", "share_of_atoms": 0.4, "formation_energy_eV_per_atom": -0.219, "structure_is_from": "the Materials Project"}, {"formula": "V3Co", "space_group": "Pm-3n", "share_of_atoms": 0.4, "formation_energy_eV_per_atom": -0.16, "structure_is_from": "the Materials Project"}, {"formula": "VCo", "space_group": "Pm-3m", "share_of_atoms": 0.2, "formation_energy_eV_per_atom": -0.155, "structure_is_from": "the Materials Project"}], "energy_above_that_mixture_meV_per_atom": 218}, "structure": {"cell": {"a": 4.092, "b": 11.913, "c": 4.857}, "sites": [["V", "4a", 0, 0.0863, 0], ["V", "4a", 0, 0.2961, 0.1779], ["Fe", "4a", 0, 0.1153, 0.4948], ["Co", "4a", 0, 0.3146, 0.6705], ["Co", "4a", 0, 0.4944, 0.3261]], "relaxed_in": "r²SCAN", "before_relaxation": {"source": "a calculated one from the Alexandria database", "space_group": "Cmc2_1", "cell": {"a": 3.961, "b": 12.218, "c": 4.773}, "sites": [["V", "4a", 0, 0.0796, 0], ["V", "4a", 0, 0.2892, 0.1729], ["Fe", "4a", 0, 0.1152, 0.4891], ["Co", "4a", 0, 0.3233, 0.666], ["Co", "4a", 0, 0.4822, 0.2829]]}}, "run_times": {"relaxation_and_ground_state": ["The learned potential PET-OMat, first guess at the structure, which DFT may not use (10 atoms): 17 s on 4 vCPUs (AMD EPYC).", "r²SCAN single point, 2 runs (10 atoms, spin-polarised): 3.0 min (72 k-points) and 3.8 min (240 k-points, light settings) on 4 vCPUs (Intel Xeon).", "r²SCAN single point (10 atoms, 240 k-points, spin-polarised, light settings): 4.7 min on 16 vCPUs (Intel Xeon).", "r²SCAN relaxation, 5 runs (spin-polarised): from 37 s (20 atoms, 168 k-points, 7 steps) to 97 s (10 atoms, 320 k-points, 8 steps) on 16 vCPUs, summing to 5.8 min.", "r²SCAN single point, 43 runs (10 atoms, 240 k-points, light settings): from 25 s to 6.0 min (spin-polarised) on 4 vCPUs (Intel Xeon), summing to 67 min.", "r²SCAN single point, 22 runs (spin-polarised): from 11 s (20 atoms, 120 k-points, light settings) to 81 s (20 atoms, 378 k-points) on 16 vCPUs, summing to 9.1 min.", "r²SCAN single point with band energies (20 atoms, 378 k-points, bands at 183 k-points, spin-polarised): 2.7 min on 16 vCPUs (Intel Xeon).", "Together these used 11 vCPU-hours."]}}